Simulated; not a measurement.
{"formula": "Cu2CdGeSe3S", "space_group": "Cm", "property": "electric field gradients and quadrupole couplings", "method": {"name": "r²SCAN", "program": "dft", "known_error": "In our tests on 74 crystals, 83 quadrupole couplings of various elements lay typically 10% from the measured ones, and within 25% four times in five, though small ones can be far off."}, "notes": ["The gradients are for atoms at rest. Vzz is the tensor's principal value of largest size. A coupling is the size of eQVzz/h, for the isotope's tabulated quadrupole moment Q (Stone, IAEA, INDC(NDS)-0833, 2021). A site's number counts its element's sites in the structure's order.", "The remaining notes are on the crystal's structure and ground state.", "r²SCAN puts Cu's and Ag's filled d levels too high, so such a compound's gap is typically 0.6 to 1.1 eV too narrow, and can close."], "caution": "Some of these results are doubtful; see the notes after them.", "values": {"sites": {"Cu": {"Vzz_1e21_V_per_m2": -1.49, "asymmetry": 0.35, "Vzz_axis": "at 17° to its shortest bond (to S)", "isotope": "63Cu", "quadrupole_coupling_size_MHz": 7.91, "highest_NQR_line_MHz": 4.04}, "Cd": {"Vzz_1e21_V_per_m2": 4.45, "asymmetry": 0.05}, "Ge": {"Vzz_1e21_V_per_m2": -0.53, "asymmetry": 0.89, "isotope": "73Ge", "quadrupole_coupling_size_MHz": 2.49, "highest_NQR_line_MHz": 0.387}, "Se1": {"Vzz_1e21_V_per_m2": 27.8, "asymmetry": 0.14}, "Se2": {"Vzz_1e21_V_per_m2": 27.8, "asymmetry": 0.32}, "S": {"Vzz_1e21_V_per_m2": 11.6, "asymmetry": 0.15, "isotope": "33S", "quadrupole_coupling_size_MHz": 19.5, "highest_NQR_line_MHz": 9.77}}}, "structure": {"cell": {"a": 8.055, "b": 8.073, "c": 6.76, "beta": 126.05}, "sites": [["Cu", "4b", 0, 0.2357, 0], ["Cd", "2a", 0.487, 0, 0.4784], ["Ge", "2a", 0.9992, 0, 0.4829], ["Se", "2a", 0.6307, 0, 0.2104], ["Se", "4b", 0.1312, 0.2314, 0.7571], ["S", "2a", 0.093, 0, 0.224]], "relaxed_in": "r²SCAN", "starting_structure": "a calculated one from the Open Quantum Materials Database"}, "ground_state": {"method": "r²SCAN", "program": "dft", "energy_above_hull_meV_per_atom": 9, "magnetic_order": "none"}, "notes_on_the_results": {"notes": ["By Löwdin's projections, Cu's d orbitals hold 9.81 electrons, and dxy + dx²−y² − (dxz + dyz)/2 − dz² is +0.01, with z along the axis of Vzz. These counts move charge from anions to cations, so they compare only between sites with like neighbours, and to about 0.03 electron. A positive imbalance makes Vzz more positive, but uneven p orbitals, which aren't counted, often outweigh it.", "Where the asymmetry is near 1, Vzz's sign and axis say little."]}, "run_times": {"this_property": ["r²SCAN single point with electric field gradients (8 atoms, 245 k-points): 28 s on 4 vCPUs (AMD EPYC).", "r²SCAN single point (8 atoms, 245 k-points): 30 s on 4 vCPUs (AMD EPYC).", "Together these used 3.9 vCPU-minutes."]}}